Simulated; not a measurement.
{"formula": "HfO2", "space_group": "Pca2_1", "property": "a dopant's or impurity's charge states, levels and formation energy", "of": {"defect": "interstitial Mn"}, "series": ["Guests between the atoms in HfO2 (Pca2_1)", "Mn between the atoms in different crystals"], "results": {"r²SCAN": {"method": {"name": "r²SCAN supercell at one k-point, searched from several starting structures in PBEsol, corrected for its size, and set against HSE06's band edges, with the energies of the states that are stable or nearly so from a larger supercell of 192 atoms", "program": "VASP 6.6.1 for the supercells and the alignment of the band edges, and our DFT code for the host's permittivities, gap in HSE06 and competing phases, with our own scripts for the search, the relaxations and the size correction", "known_error": "As it's run here, against 10 measured levels of interstitials (all in Si or Ge), this method was 0.08 eV off on average, or 7% of the gap (18% at worst), where guessing mid-gap is 27% off. Any that it didn't find in the gap (2) count as at its edge. That passed our mark. The tests of the method as it's run here weren't blind: the calculation, and our rules for which values count, were refined after results on those cases had been seen, though nothing was fitted to them. Formation energies were checked only for 8 interstitial 3d metals in Si, and were 0.43 eV (16%) from measured ones on average, and mostly too low.", "formation_energies": "They are VASP's, all raised by 0.07 eV, which is our DFT code's difference from it on single points at a charge of +2, each with its own elements. That is because VASP's PAW files here are lighter."}, "values": {"host_band_gap_in_HSE06_eV": 6.08, "stable_charges": [4, 3, 2, 1, 0, -1, -2, -3], "further_charges_may_be_stable": true, "transition_levels": [{"charges": "+4/+3", "above_valence_band_eV": 1.95, "below_conduction_band_eV": 4.13}, {"charges": "+3/+2", "above_valence_band_eV": 2.56, "below_conduction_band_eV": 3.52}, {"charges": "+2/+1", "above_valence_band_eV": 3.54, "below_conduction_band_eV": 2.54}, {"charges": "+1/0", "above_valence_band_eV": 4.29, "below_conduction_band_eV": 1.79}, {"charges": "0/-1", "above_valence_band_eV": 4.43, "below_conduction_band_eV": 1.65}, {"charges": "-1/-2", "above_valence_band_eV": 5.33, "below_conduction_band_eV": 0.76}, {"charges": "-2/-3", "above_valence_band_eV": 5.52, "below_conduction_band_eV": 0.56}], "formation_energy_with_fermi_level_at_valence_band_top_eV": {"+4": -7.36, "+3": -5.4, "+2": -2.85, "+1": 0.69, "0": 4.98, "-1": 9.41, "-2": 14.74, "-3": 20.26}, "formation_energy_with_fermi_level_in_mid_gap_eV": 3.24, "growth_for_these_energies": {"favours_the_defect": "most", "chemical_potentials_from_elements_at_0_K_eV": {"Mn": 0.0}, "in_equilibrium_with": ["elemental Mn"]}, "unpaired_electrons": {"+4": 3, "+3": 2, "+2": 1, "+1": null, "0": null, "-1": 0, "-2": 1, "-3": 0}, "capture_of_a_carrier": {"charge_before": 3, "captures": "electron", "zero_phonon_line_eV": 3.52, "relaxation_energy_eV": 1.01, "mean_phonon_energy_meV": 61, "huang_rhys_factor": 16.6, "classical_barrier_to_nonradiative_capture_eV": 1.56, "emission_peak_if_radiative_eV": 2.51, "emission_width_at_300_K_eV": 0.64}}, "bader_charges": {"method": "Bader's partition of r²SCAN's density in our DFT code, on VASP's structures and spins, in units of e. They are usually much smaller than formal charges.", "by_the_cell's_charge": {"+5": {"guest": 1.91, "nearest_neighbours": [{"element": "O", "count": 6, "mean_charge": -1.25, "in_the_perfect_crystal": -1.37}]}, "+4": {"guest": 1.9, "nearest_neighbours": [{"element": "O", "count": 6, "mean_charge": -1.26, "in_the_perfect_crystal": -1.37}]}, "+3": {"guest": 1.6, "nearest_neighbours": [{"element": "O", "count": 6, "mean_charge": -1.3, "in_the_perfect_crystal": -1.37}]}, "+2": {"guest": 1.28, "nearest_neighbours": [{"element": "O", "count": 6, "mean_charge": -1.33, "in_the_perfect_crystal": -1.37}]}, "+1": {"guest": 0.95, "nearest_neighbours": [{"element": "O", "count": 5, "mean_charge": -1.35, "in_the_perfect_crystal": -1.37}]}, "0": {"guest": 0.65, "nearest_neighbours": [{"element": "O", "count": 5, "mean_charge": -1.35, "in_the_perfect_crystal": -1.37}]}, "−1": {"guest": 0.4, "nearest_neighbours": [{"element": "Hf", "count": 1, "mean_charge": 2.49, "in_the_perfect_crystal": 2.74}, {"element": "O", "count": 5, "mean_charge": -1.35, "in_the_perfect_crystal": -1.37}]}, "−2": {"guest": 0.19, "nearest_neighbours": [{"element": "O", "count": 5, "mean_charge": -1.36, "in_the_perfect_crystal": -1.37}]}, "−3": {"guest": -0.09, "nearest_neighbours": [{"element": "O", "count": 4, "mean_charge": -1.36, "in_the_perfect_crystal": -1.37}]}}}, "second_code": {"method": "Our DFT code repeated the stable states in r²SCAN as single points on VASP's structures and spins, with its own PAW files and its own energies of the elements. It then searched each for a lower electronic state, with the spin free and the atoms held. The structures, the band edges, any change in a larger supercell and any hydrogen-like estimate are taken from the first calculation, so those aren't checked.", "levels_above_valence_band": {"(+4/+3)": {"VASP_eV": 1.95, "dft_eV": 1.94, "difference_as_percent_of_the_gap": -0.2}, "(+3/+2)": {"VASP_eV": 2.56, "dft_eV": 2.59, "difference_as_percent_of_the_gap": 0.6}, "(+2/+1)": {"VASP_eV": 3.54, "dft_eV": 3.45, "difference_as_percent_of_the_gap": -1.4}, "(+1/0)": {"VASP_eV": 4.29, "dft_eV": 4.3, "difference_as_percent_of_the_gap": 0.2}, "(0/−1)": {"VASP_eV": 4.43, "dft_eV": 4.5, "difference_as_percent_of_the_gap": 1.1}, "(−1/−2)": {"VASP_eV": 5.33, "dft_eV": 5.33, "difference_as_percent_of_the_gap": 0.0}, "(−2/−3)": {"VASP_eV": 5.52, "dft_eV": 5.53, "difference_as_percent_of_the_gap": 0.0}}, "formation_energy_from_the_elements_in_mid_gap": {"VASP_eV": 3.17, "dft_eV": 3.24, "difference_as_percent": 2.1}, "search_by_charge": {"+5": "It found no state more than 0.05 eV lower.", "+4": "It found no state more than 0.05 eV lower.", "+3": "It found no state more than 0.05 eV lower.", "+2": "It found no state more than 0.05 eV lower.", "+1": "It found no state more than 0.05 eV lower.", "0": "It found no state more than 0.05 eV lower.", "−1": "It found no state more than 0.05 eV lower.", "−2": "It found no state more than 0.05 eV lower.", "−3": "It found no state more than 0.05 eV lower."}}, "g0w0": {"method": "Our DFT code ran G₀W₀ from r²SCAN, without spin–orbit coupling, on the host's own cell, with a k-mesh of 3×3×3, and on the defect's closed shells, with the supercell's 96 sites and one k-point. A closed shell's quasiparticle gives the level with the atoms held, and our own code corrects that for the cell's size, taking its charge as a point. VASP's energy of the relaxation that follows is added where an electron leaves, and subtracted where one arrives. A level that takes several electrons at once is the mean of its steps. These levels weren't converged in the cell's size or checked against measurements, and a d or f level can depend strongly on the functional from which G₀W₀ starts.", "host's_gap_eV": 6.45, "levels": {"(0/−1)": {"r²SCAN's_level_as_percent_of_HSE06's_gap": 73, "G₀W₀'s_level_above_its_valence_band_eV": 4.51, "as_percent_of_its_gap": 70, "steps": [{"from_charge": -1, "to_charge": 0, "G₀W₀'s_level_with_the_atoms_held_eV": 3.75, "r²SCAN's_relaxation_energy_eV": 0.78, "change_in_a_larger_supercell_eV": -0.02}]}, "(−1/−2)": {"r²SCAN's_level_as_percent_of_HSE06's_gap": 88, "G₀W₀'s_level_above_its_valence_band_eV": 5.72, "as_percent_of_its_gap": 89, "steps": [{"from_charge": -1, "to_charge": -2, "G₀W₀'s_level_with_the_atoms_held_eV": 6.51, "r²SCAN's_relaxation_energy_eV": 0.78}]}, "(−2/−3)": {"r²SCAN's_level_as_percent_of_HSE06's_gap": 91, "G₀W₀'s_level_above_its_valence_band_eV": 5.63, "as_percent_of_its_gap": 87, "steps": [{"from_charge": -3, "to_charge": -2, "G₀W₀'s_level_with_the_atoms_held_eV": 4.63, "r²SCAN's_relaxation_energy_eV": 1.04, "change_in_a_larger_supercell_eV": -0.04}]}}}}, "HSE06": {"method": {"name": "HSE06 supercell at one k-point, with the atoms relaxed from where r²SCAN left them after a search in PBEsol, and also from where the other hybrid did, and corrected for its size, with r²SCAN's changes of energy in a larger supercell of 192 atoms", "program": "Our DFT code, after the semilocal runs in VASP 6.6.1, with our own scripts for the search, the relaxations and the size correction", "known_error": "As it's run here, against 9 measured levels of interstitials (all in Si or Ge), this method was 0.13 eV off on average, or 12% of the gap (28% at worst), where guessing mid-gap is 26% off. Any that it didn't find in the gap (2) count as at its edge. That missed our pass mark, since it lacked over a fifth of the levels. It gave no value for 1 more. The tests of the method as it's run here weren't blind: the calculation, and our rules for which values count, were refined after results on those cases had been seen, though nothing was fitted to them."}, "values": {"host_band_gap_eV": 6.09, "stable_charges": [4, 3, 2, 1, 0, -1, -2, -3], "further_charges_may_be_stable": true, "transition_levels": [{"charges": "+4/+3", "above_valence_band_eV": 1.66, "below_conduction_band_eV": 4.43}, {"charges": "+3/+2", "above_valence_band_eV": 2.44, "below_conduction_band_eV": 3.66}, {"charges": "+2/+1", "above_valence_band_eV": 3.77, "below_conduction_band_eV": 2.32}, {"charges": "+1/0", "above_valence_band_eV": 4.62, "below_conduction_band_eV": 1.47}, {"charges": "0/-1", "above_valence_band_eV": 4.74, "below_conduction_band_eV": 1.35}, {"charges": "-1/-2", "above_valence_band_eV": 5.55, "below_conduction_band_eV": 0.54}, {"charges": "-2/-3", "above_valence_band_eV": 5.79, "below_conduction_band_eV": 0.31}], "capture_of_a_carrier": {"charge_before": 3, "captures": "electron", "zero_phonon_line_eV": 3.66, "relaxation_energy_eV": 1.55, "mean_phonon_energy_meV": 78, "huang_rhys_factor": 19.9, "classical_barrier_to_nonradiative_capture_eV": 0.72, "emission_peak_if_radiative_eV": 2.11, "emission_width_at_300_K_eV": 0.86}}}, "DD-RSH-CAM": {"method": {"name": "DD-RSH-CAM supercell at one k-point, with the atoms relaxed from where r²SCAN left them after a search in PBEsol, and also from where the other hybrid did, and corrected for its size, with r²SCAN's changes of energy in a larger supercell of 192 atoms", "program": "Our DFT code, after the semilocal runs in VASP 6.6.1, with our own scripts for the search, the relaxations and the size correction", "known_error": "As it's run here, against 9 measured levels of interstitials (all in Si or Ge), this method was 0.23 eV off on average, or 20% of the gap (54% at worst), and mostly too high, where guessing mid-gap is 26% off. Any that it didn't find in the gap (2) count as at its edge. That missed our pass mark, since it lacked over a fifth of the levels. It gave no value for 1 more. The tests of the method as it's run here weren't blind: the calculation, and our rules for which values count, were refined after results on those cases had been seen, though nothing was fitted to them."}, "values": {"host_band_gap_eV": 7.12, "stable_charges": [4, 3, 2, 1, 0, -1, -3], "further_charges_may_be_stable": true, "transition_levels": [{"charges": "+4/+3", "above_valence_band_eV": 1.79, "below_conduction_band_eV": 5.34}, {"charges": "+3/+2", "above_valence_band_eV": 2.74, "below_conduction_band_eV": 4.38}, {"charges": "+2/+1", "above_valence_band_eV": 5.23, "below_conduction_band_eV": 1.89}, {"charges": "+1/0", "above_valence_band_eV": 5.59, "below_conduction_band_eV": 1.54}, {"charges": "0/-1", "above_valence_band_eV": 5.98, "below_conduction_band_eV": 1.14}, {"charges": "-1/-3", "above_valence_band_eV": 6.35, "below_conduction_band_eV": 0.77}], "capture_of_a_carrier": {"charge_before": 3, "captures": "electron", "zero_phonon_line_eV": 4.38, "relaxation_energy_eV": 1.68, "mean_phonon_energy_meV": 80, "huang_rhys_factor": 21.1, "classical_barrier_to_nonradiative_capture_eV": 1.09, "emission_peak_if_radiative_eV": 2.7, "emission_width_at_300_K_eV": 0.9}}}}, "agreement": "The functionals r²SCAN, HSE06 and DD-RSH-CAM agree that this defect can turn positive (a donor level) or negative (an acceptor level), but not on its charges: in r²SCAN and HSE06 it is stable at a charge of +4, +3, +2, +1, 0, −1, −2 and −3; in DD-RSH-CAM at +4, +3, +2, +1, 0, −1 and −3. A level counts here however deep it is, and needn't dope the crystal. Further charges may be stable in each. Of the levels that can be compared, (+2/+1) differs most: r²SCAN, HSE06 and DD-RSH-CAM put it 58%, 62% and 73% of the way up their gaps, and differ by 15% of the gap. These results aren't independent: the hybrids start from r²SCAN's structures and spins, or from each other's, and try no other charge, and r²SCAN takes HSE06's band edges. At a charge of +3 their spins differ, with a net moment of 2 μB in r²SCAN, 4 μB in HSE06 and 4 μB in DD-RSH-CAM. At a charge of +2 their spins differ, with a net moment of 1 μB in r²SCAN, 5 μB in HSE06 and 5 μB in DD-RSH-CAM. At a charge of +1 their spins differ, with a net moment of 2 μB in r²SCAN, 4 μB in HSE06 and 4 μB in DD-RSH-CAM. At a charge of 0 their spins differ, with a net moment of 1 μB in r²SCAN, 1 μB in HSE06 and 3 μB in DD-RSH-CAM. At a charge of −1 their spins differ, with a net moment of 0 μB in r²SCAN, 0 μB in HSE06 and 2 μB in DD-RSH-CAM. At a charge of −3 their spins differ, with a net moment of 0 μB in r²SCAN, 0 μB in HSE06 and 2 μB in DD-RSH-CAM.", "formation_energy_from_the_elements_in_mid_gap": {"about": "The guest comes from its element at 0 K, and any atom that it replaces returns to its own, so no compound limits their chemical potentials. The Fermi level is in the middle of HSE06's gap, and each method has its own lowest charge there. The elements have r²SCAN's structures and magnetic orders in each method, but for weak moments and moves worth under 0.05 eV, and any change that r²SCAN found in a larger supercell is added in each. Unless it's noted otherwise, the r²SCAN and rev-vdW-DF2 values are VASP's, shifted by our DFT code's difference from it on single points in r²SCAN. The HSE06 value comes from the same code and supercells as its levels, with no dispersion forces. The rev-vdW-DF2 value comes from single points in VASP on r²SCAN's structures and spins, at each charge within 0.5 eV of the lowest in r²SCAN. HSE06's and rev-vdW-DF2's formation energies haven't been checked against measurements. HSE06's value rests on elemental Mn, and a hybrid is poorly suited to a magnetic metal.", "r²SCAN": {"program": "VASP, shifted towards our DFT code", "charge": 2, "energy_eV": 3.24}, "HSE06": {"program": "our DFT code", "charge": 2, "energy_eV": 2.89, "by_charge_with_fermi_level_at_valence_band_top_eV": {"+4": -7.3, "+3": -5.64, "+2": -3.21, "+1": 0.57, "0": 5.19, "−1": 9.93, "−2": 15.48, "−3": 21.27}}, "rev-vdW-DF2": {"program": "VASP, shifted towards our DFT code", "charge": 2, "energy_eV": 3.5}, "agreement": {"on_the_sign": "they agree", "spread_eV": 0.61, "spread_as_percent_of_the_mean_size": 19}}, "explaining_quantities": {"about": "These are for the first supercell, and the charges that came out stable, except those whose energy is only an estimate. Each functional relaxes from the last one's structure, and stops once it's predicted to gain under 8 meV more (16 in r²SCAN, after its first step), so distances may be a few hundredths of an Å off its own minimum, or still the last one's. One k-point can split bonds that should be equal, by as much as 6% for a soft centre in a narrow gap, and so a splitting of that size doesn't show a real distortion. A guest's move off its site may be false too. Orbitals are Kohn–Sham ones at the supercell's one k-point, which misses the band edges, and count from that functional's own valence-band top with no correction for the cell's charge, so they aren't transition levels. The nearest atoms needn't all be bonded.", "host_band_edges_on_r²SCAN's_structure_with_the_mean_potentials_aligned": {"r²SCAN": {"valence_band_top_eV": 0.0, "conduction_band_bottom_eV": 4.9}, "HSE06": {"valence_band_top_eV": -0.73, "conduction_band_bottom_eV": 5.36}}, "host_static_permittivity_in_r²SCAN_principal_values": [19.2, 22.0, 23.7], "r²SCAN": {"moments_and_shares": "within VASP's atomic spheres", "by_charge": {"+5": {"is_settled": false, "nearest_atoms_Å": {"O": [1.86, 1.86, 1.87, 1.88, 1.89, 1.9]}, "largest_move_of_a_host_atom_Å": 0.86, "the_cell's_moment_μB": 2, "moment_on_the_guest_μB": 2.69, "highest_filled_orbital": {"eV": -0.13, "percent_on_the_guest": 0}, "lowest_empty_orbital": {"eV": 0.4, "percent_on_the_guest": 2}}, "+4": {"nearest_atoms_Å": {"O": [1.86, 1.86, 1.87, 1.89, 1.9, 1.9]}, "largest_move_of_a_host_atom_Å": 0.89, "the_cell's_moment_μB": 3, "moment_on_the_guest_μB": 2.69, "highest_filled_orbital": {"eV": -0.08, "percent_on_the_guest": 2}, "lowest_empty_orbital": {"eV": 2.41, "percent_on_the_guest": 79}}, "+3": {"nearest_atoms_Å": {"O": [1.89, 1.89, 1.9, 1.93, 1.94, 1.99]}, "largest_move_of_a_host_atom_Å": 0.78, "the_cell's_moment_μB": 2, "moment_on_the_guest_μB": 1.86, "highest_filled_orbital": {"eV": 1.66, "percent_on_the_guest": 75}, "lowest_empty_orbital": {"eV": 2.86, "percent_on_the_guest": 80}}, "+2": {"nearest_atoms_Å": {"O": [1.9, 1.95, 1.97, 1.98, 2.05, 2.06]}, "largest_move_of_a_host_atom_Å": 0.57, "the_cell's_moment_μB": 1, "moment_on_the_guest_μB": 0.98, "highest_filled_orbital": {"eV": 1.93, "percent_on_the_guest": 78}, "lowest_empty_orbital": {"eV": 3.65, "percent_on_the_guest": 80}}, "+1": {"is_settled": false, "nearest_atoms_Å": {"O": [1.91, 1.93, 1.97, 1.98, 2.16]}, "largest_move_of_a_host_atom_Å": 0.21, "the_cell's_moment_μB": 2, "moment_on_the_guest_μB": 1.82, "highest_filled_orbital": {"eV": 2.6, "percent_on_the_guest": 72}, "lowest_empty_orbital": {"eV": 4.21, "percent_on_the_guest": 65}}, "0": {"is_settled": false, "nearest_atoms_Å": {"O": [1.91, 1.97, 1.97, 1.98, 2.12]}, "largest_move_of_a_host_atom_Å": 0.3, "the_cell's_moment_μB": 1, "moment_on_the_guest_μB": 1.17, "highest_filled_orbital": {"eV": 2.9, "percent_on_the_guest": 45}, "lowest_empty_orbital": {"eV": 4.13, "percent_on_the_guest": 63}}, "-1": {"nearest_atoms_Å": {"O": [1.97, 1.98, 2.02, 2.03, 2.07], "Hf": [2.4]}, "largest_move_of_a_host_atom_Å": 0.36, "the_cell's_moment_μB": 0, "highest_filled_orbital": {"eV": 3.05, "percent_on_the_guest": 76}, "lowest_empty_orbital": {"eV": 4.94, "percent_on_the_guest": 22}}, "-2": {"nearest_atoms_Å": {"O": [1.95, 2.03, 2.1, 2.1, 2.31]}, "largest_move_of_a_host_atom_Å": 0.48, "the_cell's_moment_μB": 1, "moment_on_the_guest_μB": 1.29, "highest_filled_orbital": {"eV": 3.55, "percent_on_the_guest": 59}, "lowest_empty_orbital": {"eV": 4.99, "percent_on_the_guest": 2}}, "-3": {"nearest_atoms_Å": {"O": [1.94, 1.99, 2.04, 2.09], "Hf": [2.42]}, "largest_move_of_a_host_atom_Å": 0.57, "the_cell's_moment_μB": 0, "highest_filled_orbital": {"eV": 3.63, "percent_on_the_guest": 59}, "lowest_empty_orbital": {"eV": 4.98, "percent_on_the_guest": 1}}}}, "HSE06": {"moments_and_shares": "Hirshfeld's and Voronoi's, in our DFT code", "by_charge": {"+5": {"is_settled": false, "nearest_atoms_Å": {"O": [1.84, 1.85, 1.86, 1.88, 1.88, 1.89]}, "largest_move_of_a_host_atom_Å": 0.86, "the_cell's_moment_μB": 2, "moment_on_the_guest_μB": 2.67, "highest_filled_orbital": {"eV": -0.13, "percent_on_the_guest": 0}, "lowest_empty_orbital": {"eV": 1.92, "percent_on_the_guest": 0}}, "+4": {"nearest_atoms_Å": {"O": [1.84, 1.84, 1.86, 1.87, 1.88, 1.88]}, "largest_move_of_a_host_atom_Å": 0.9, "the_cell's_moment_μB": 3, "moment_on_the_guest_μB": 2.66, "highest_filled_orbital": {"eV": -0.08, "percent_on_the_guest": 0}, "lowest_empty_orbital": {"eV": 3.95, "percent_on_the_guest": 67}}, "+3": {"nearest_atoms_Å": {"O": [1.83, 1.84, 1.89, 1.93, 2.17, 2.18]}, "largest_move_of_a_host_atom_Å": 0.42, "the_cell's_moment_μB": 4, "moment_on_the_guest_μB": 3.41, "highest_filled_orbital": {"eV": 0.68, "percent_on_the_guest": 38}, "lowest_empty_orbital": {"eV": 4.4, "percent_on_the_guest": 56}}, "+2": {"nearest_atoms_Å": {"O": [1.94, 2.02, 2.06, 2.08, 2.14, 2.18]}, "largest_move_of_a_host_atom_Å": 0.43, "the_cell's_moment_μB": 5, "moment_on_the_guest_μB": 4.21, "highest_filled_orbital": {"eV": 1.75, "percent_on_the_guest": 51}, "lowest_empty_orbital": {"eV": 5.03, "percent_on_the_guest": 39}}, "+1": {"nearest_atoms_Å": {"O": [1.91, 2.0, 2.11, 2.12, 2.13]}, "largest_move_of_a_host_atom_Å": 0.28, "the_cell's_moment_μB": 4, "moment_on_the_guest_μB": 3.47, "highest_filled_orbital": {"eV": 3.23, "percent_on_the_guest": 58}, "lowest_empty_orbital": {"eV": 5.43, "percent_on_the_guest": 32}}, "0": {"nearest_atoms_Å": {"O": [1.91, 1.96, 1.98, 1.98, 2.12]}, "largest_move_of_a_host_atom_Å": 0.3, "the_cell's_moment_μB": 1, "moment_on_the_guest_μB": 1.26, "highest_filled_orbital": {"eV": 3.56, "percent_on_the_guest": 36}, "lowest_empty_orbital": {"eV": 5.77, "percent_on_the_guest": 30}}, "-1": {"nearest_atoms_Å": {"O": [1.96, 1.99, 2.03, 2.04, 2.05], "Hf": [2.42]}, "largest_move_of_a_host_atom_Å": 0.38, "the_cell's_moment_μB": 0, "highest_filled_orbital": {"eV": 3.45, "percent_on_the_guest": 38}, "lowest_empty_orbital": {"eV": 6.17, "percent_on_the_guest": 1}}, "-2": {"nearest_atoms_Å": {"O": [1.95, 2.02, 2.09, 2.11, 2.31]}, "largest_move_of_a_host_atom_Å": 0.49, "the_cell's_moment_μB": 1, "moment_on_the_guest_μB": 1.49, "highest_filled_orbital": {"eV": 4.27, "percent_on_the_guest": 46}, "lowest_empty_orbital": {"eV": 6.17, "percent_on_the_guest": 1}}, "-3": {"nearest_atoms_Å": {"O": [1.96, 1.98, 2.04, 2.07], "Hf": [2.42]}, "largest_move_of_a_host_atom_Å": 0.59, "the_cell's_moment_μB": 0, "highest_filled_orbital": {"eV": 4.04, "percent_on_the_guest": 46}, "lowest_empty_orbital": {"eV": 6.16, "percent_on_the_guest": 1}}}}, "DD-RSH-CAM": {"moments_and_shares": "Hirshfeld's and Voronoi's, in our DFT code", "by_charge": {"+5": {"is_settled": false, "nearest_atoms_Å": {"O": [1.83, 1.84, 1.84, 1.87, 1.87, 1.88]}, "largest_move_of_a_host_atom_Å": 0.86, "the_cell's_moment_μB": 2, "moment_on_the_guest_μB": 2.86, "highest_filled_orbital": {"eV": -0.14, "percent_on_the_guest": 0}, "lowest_empty_orbital": {"eV": 3.56, "percent_on_the_guest": 0}}, "+4": {"nearest_atoms_Å": {"O": [1.83, 1.84, 1.85, 1.87, 1.87, 1.87]}, "largest_move_of_a_host_atom_Å": 0.9, "the_cell's_moment_μB": 3, "moment_on_the_guest_μB": 2.86, "highest_filled_orbital": {"eV": -0.1, "percent_on_the_guest": 0}, "lowest_empty_orbital": {"eV": 5.18, "percent_on_the_guest": 52}}, "+3": {"nearest_atoms_Å": {"O": [1.83, 1.86, 1.89, 1.93, 2.11, 2.14]}, "largest_move_of_a_host_atom_Å": 0.52, "the_cell's_moment_μB": 4, "moment_on_the_guest_μB": 3.55, "highest_filled_orbital": {"eV": 0.36, "percent_on_the_guest": 25}, "lowest_empty_orbital": {"eV": 5.86, "percent_on_the_guest": 56}}, "+2": {"nearest_atoms_Å": {"O": [1.95, 2.03, 2.06, 2.07, 2.13, 2.14]}, "largest_move_of_a_host_atom_Å": 0.46, "the_cell's_moment_μB": 5, "moment_on_the_guest_μB": 4.33, "highest_filled_orbital": {"eV": 1.18, "percent_on_the_guest": 40}, "lowest_empty_orbital": {"eV": 6.5, "percent_on_the_guest": 22}}, "+1": {"nearest_atoms_Å": {"O": [1.95, 2.01, 2.08, 2.08, 2.14]}, "largest_move_of_a_host_atom_Å": 0.26, "the_cell's_moment_μB": 4, "moment_on_the_guest_μB": 3.86, "highest_filled_orbital": {"eV": 4.43, "percent_on_the_guest": 41}, "lowest_empty_orbital": {"eV": 6.68, "percent_on_the_guest": 18}}, "0": {"nearest_atoms_Å": {"O": [1.94, 2.04, 2.07, 2.07, 2.07]}, "largest_move_of_a_host_atom_Å": 0.33, "the_cell's_moment_μB": 3, "moment_on_the_guest_μB": 3.69, "highest_filled_orbital": {"eV": 4.55, "percent_on_the_guest": 30}, "lowest_empty_orbital": {"eV": 6.78, "percent_on_the_guest": 16}}, "-1": {"nearest_atoms_Å": {"O": [1.97, 2.08, 2.1, 2.11, 2.11]}, "largest_move_of_a_host_atom_Å": 0.43, "the_cell's_moment_μB": 2, "moment_on_the_guest_μB": 3.48, "highest_filled_orbital": {"eV": 5.06, "percent_on_the_guest": 23}, "lowest_empty_orbital": {"eV": 6.92, "percent_on_the_guest": 13}}, "-3": {"nearest_atoms_Å": {"O": [2.08, 2.1, 2.14, 2.17, 2.32], "Hf": [2.45, 2.5]}, "largest_move_of_a_host_atom_Å": 0.71, "the_cell's_moment_μB": 2, "moment_on_the_guest_μB": 3.49, "highest_filled_orbital": {"eV": 5.3, "percent_on_the_guest": 24}, "lowest_empty_orbital": {"eV": 7.12, "percent_on_the_guest": 2}}}}}, "structure": {"host": {"relaxed_in": "r²SCAN", "relaxed_by": "our DFT code", "cell": {"a": 5.246, "b": 5.03, "c": 5.059}, "sites": [["Hf", "4a", 0.0325, 0.2329, 0], ["O", "4a", 0.1329, 0.4299, 0.3604], ["O", "4a", 0.2322, 0.9611, 0.75]], "starting_structure": "a calculated one from the Materials Project"}, "defect_in_r²SCAN": {"supercell_vectors_Å": [[10.492, 0.0, 0.0], [5.246, -10.06, 0.0], [5.246, 0.0, -10.118]], "the_16_nearest_atoms_from_the_guest_by_charge_Å": {"+5, not settled": [["O", 1.34, 0.86, -0.96], ["O", -0.3, -1.18, -1.4], ["O", 1.31, -1.04, 0.85], ["O", -1.16, -1.13, 0.97], ["O", 0.13, 1.31, 1.36], ["O", -1.21, 1.25, -0.77], ["Hf", -2.7, -0.16, -0.06], ["Hf", 0.62, 2.7, -0.22], ["Hf", 0.58, -2.75, -0.2], ["Hf", 0.87, -0.03, 2.74], ["Hf", 0.96, -0.25, -2.85], ["O", 2.18, -1.58, -1.48], ["Hf", 3.18, -0.23, -0.23], ["O", 2.66, 0.88, 1.63], ["O", -2.83, 0.95, 1.68], ["O", -0.01, 1.43, -3.46]], "+4": [["O", 1.35, 0.87, -0.94], ["O", -0.27, -1.18, -1.41], ["O", 1.3, -1.03, 0.86], ["O", -1.15, -1.18, 0.92], ["O", -1.2, 1.25, -0.78], ["O", 0.05, 1.31, 1.37], ["Hf", -2.7, -0.15, -0.02], ["Hf", 0.65, 2.71, -0.19], ["Hf", 0.6, -2.75, -0.19], ["Hf", 0.95, 0.04, 2.72], ["Hf", 1.01, -0.24, -2.84], ["O", 2.22, -1.55, -1.44], ["Hf", 3.18, -0.18, -0.13], ["O", 2.64, 0.86, 1.7], ["O", -2.74, 0.92, 1.73], ["O", 0.03, 1.45, -3.43]], "+3": [["O", -1.35, 0.87, -0.99], ["O", 0.36, -1.18, -1.43], ["O", -0.01, 1.3, 1.38], ["O", 1.1, -1.29, 0.93], ["O", -1.34, -1.11, 0.85], ["O", 1.2, 1.34, -0.84], ["Hf", 2.51, -0.21, -0.14], ["Hf", -0.57, 2.67, -0.25], ["Hf", -0.51, -2.74, -0.18], ["Hf", -0.91, -0.04, 2.67], ["Hf", -0.95, -0.25, -2.84], ["O", -2.17, -1.56, -1.47], ["Hf", -3.13, -0.21, -0.15], ["O", -2.61, 0.82, 1.69], ["O", 2.75, 0.84, 1.62], ["O", 0.01, 1.43, -3.47]], "+2": [["O", -1.32, 0.87, -1.04], ["O", 1.1, -1.31, 0.93], ["O", 0.51, -1.18, -1.49], ["O", 0.07, 1.37, 1.42], ["O", 1.24, 1.36, -0.9], ["O", -1.41, -1.24, 0.84], ["Hf", 2.48, -0.23, -0.21], ["Hf", -0.85, -0.13, 2.49], ["Hf", -0.46, 2.63, -0.29], ["Hf", -0.4, -2.69, -0.25], ["Hf", -0.83, -0.25, -2.87], ["O", -2.07, -1.56, -1.54], ["Hf", -3.08, -0.22, -0.23], ["O", -2.55, 0.8, 1.61], ["O", 2.79, 0.81, 1.57], ["O", 0.56, -1.25, 3.53]], "+1, not settled": [["O", -1.33, 0.86, -1.07], ["O", 0.93, -1.33, 1.04], ["O", 0.56, -1.22, -1.44], ["O", 0.09, 1.32, 1.47], ["O", 1.34, 1.42, -0.94], ["Hf", 2.42, -0.28, -0.18], ["Hf", -0.8, -0.33, 2.41], ["Hf", -0.41, 2.58, -0.27], ["O", -1.78, -1.71, 1.08], ["Hf", -0.41, -2.71, -0.19], ["O", -2.0, -1.6, -1.49], ["Hf", -0.78, -0.29, -2.85], ["O", -2.51, 0.69, 1.6], ["Hf", -3.05, -0.28, -0.2], ["O", 2.8, 0.72, 1.6], ["O", 0.15, 1.39, -3.5]], "0, not settled": [["O", -1.34, 0.82, -1.09], ["O", 0.87, -1.37, 1.1], ["O", 0.08, 1.26, 1.52], ["O", 0.61, -1.25, -1.42], ["O", 1.36, 1.36, -0.89], ["Hf", 2.41, -0.37, -0.15], ["Hf", -0.42, 2.51, -0.21], ["Hf", -0.84, -0.46, 2.37], ["Hf", -0.45, -2.66, -0.11], ["Hf", -0.78, -0.36, -2.81], ["Hf", -2.92, -0.38, -0.1], ["O", -1.97, -1.7, -1.46], ["O", -1.94, -1.96, 1.21], ["O", -2.54, 0.6, 1.7], ["O", 2.78, 0.63, 1.65], ["O", 0.16, 1.31, -3.45]], "-1": [["O", -1.38, 0.84, -1.13], ["O", 0.86, -1.38, 1.12], ["O", 0.61, -1.3, -1.42], ["O", 0.11, 1.27, 1.59], ["O", 1.34, 1.32, -0.86], ["Hf", 2.37, -0.38, -0.1], ["Hf", -0.45, 2.44, -0.15], ["Hf", -0.84, -0.45, 2.36], ["Hf", -0.47, -2.65, -0.09], ["Hf", -0.79, -0.38, -2.74], ["Hf", -2.86, -0.39, -0.05], ["O", -2.0, -1.74, -1.45], ["O", -1.96, -1.99, 1.24], ["O", -2.56, 0.61, 1.75], ["O", 2.78, 0.62, 1.69], ["O", 0.15, 1.29, -3.43]], "-2": [["O", -1.31, 0.9, -1.12], ["O", 0.93, -1.35, 1.19], ["O", 1.44, 1.32, -0.77], ["O", 0.8, -1.36, -1.38], ["O", 0.25, 1.37, 1.84], ["Hf", -0.34, 2.42, 0.0], ["Hf", 2.44, -0.39, -0.04], ["Hf", -0.71, -0.39, 2.45], ["Hf", -0.36, -2.65, -0.03], ["Hf", -2.67, -0.36, 0.06], ["Hf", -0.67, -0.39, -2.62], ["O", -1.91, -1.78, -1.38], ["O", -1.82, -1.97, 1.32], ["O", -2.49, 0.6, 1.92], ["O", 2.88, 0.61, 1.77], ["O", 0.27, 1.28, -3.34]], "-3": [["O", -1.32, 1.03, -0.99], ["O", 0.83, -1.34, -1.22], ["O", 0.94, -1.24, 1.33], ["O", 1.46, 1.38, -0.57], ["Hf", -0.29, 2.38, 0.33], ["Hf", 2.46, -0.28, 0.17], ["Hf", -0.65, -0.31, -2.42], ["Hf", -0.34, -2.58, 0.15], ["Hf", -2.58, -0.27, 0.24], ["Hf", -0.63, -0.21, 2.58], ["O", -1.92, -1.74, -1.2], ["O", 0.21, 1.66, 2.36], ["O", -1.78, -1.86, 1.51], ["O", -2.46, 0.68, 2.15], ["O", 0.31, 1.36, -3.15], ["O", 2.87, 0.71, 1.99]]}}}, "notes": {"on all the methods": ["Charges from +5 to −3 were calculated, in a supercell of 96 atoms whose images lie 10.5 Å apart. There, at one mean-value k-point, away from Γ, VASP relaxed 177 defect structures with PBEsol, and then, with r²SCAN, the best at each charge that the defect held. A relaxation stops, often at its first step in the second functional, once it is predicted to gain under 4 meV more in the first or 8 meV in the second (16 after its first step), and that gain is counted. One that runs out of steps may have up to 50 meV left. The size correction (after Kumagai and Oba) uses a static permittivity of 19 to 24 by axis. Of the structures in PBEsol, 100 began from random places, at charges of +5, +4, +3, +2, +1, 0, −1, −2 and −3. Where PBEsol left other forms near the best there, the lowest few were relaxed in r²SCAN too. Last, ten in PBEsol began from the best structure of a nearby charge. That stage found no clearly lower state that is counted. Since the first supercell's size can decide between close structures, one more of them, at a charge of +5, was relaxed in r²SCAN in a larger one too. That gave no usable energy.", "Only its likeliest places and some random ones were calculated, so a lower one may have been missed.", "A guest that takes a host atom's site, and leaves that atom between the others, can count as this defect too, but the search often misses such forms. The values aren't compared with those of the two as separate defects, which may cost less.", "Only the nearest neighbours are listed, so longer bonds may be left out.", "Every value leaves out spin–orbit coupling, which in r²SCAN narrows the host's gap by 0.05 eV (1%).", "The host was relaxed with its symmetry kept. On a coarser k-mesh that both codes took, VASP's gap with the supercell's PAW files differs from our DFT code's in HSE06 by −0.092 eV (−1.5%), and in DD-RSH-CAM by −0.169 eV (−2.4%). The conduction-band bottom is set by our DFT code's gap, so depths below it from VASP's cells would change by as much against VASP's own.", "DD-RSH-CAM's share of exact exchange comes from the electronic permittivity in r²SCAN, and wasn't made self-consistent. Fitted to the screening in the random-phase approximation on r²SCAN's bands, its inverse range is 1.53 Å⁻¹.", "The search can still miss a lower structure. In 91 settled defects of a random sample, twelve further random starting structures at each charge that they held lowered the least energy at some Fermi level by over 0.1 eV in 11, in r²SCAN's first supercell. The median of those falls was 0.4 eV (17% of the gap), and the largest 1.9 eV. Counting unstable charges too, 27 of 424 states fell by over 0.1 eV. This record's values include no such further random structures.", "To scale any error here, 0.1 eV is 1.6% of this crystal's gap in HSE06. The tests and other runs of ours that the methods' notes cite mostly used earlier builds of the programs."], "on r²SCAN": ["Aligned by the mean electrostatic potential, HSE06's valence-band top lies 0.73 eV below r²SCAN's, and its conduction-band bottom 0.46 eV above r²SCAN's, whose gap is 4.90 eV with the supercell's settings. Unless it is said below, a deep level stays put while those edges move, so its depth changes by that edge's shift.", "With r²SCAN, VASP also relaxed the states that are stable or nearly so in a larger supercell, of 192 atoms whose images lie 14.3 Å apart, and corrected them likewise. That changed their energies by +0.73 eV at +5, +0.66 eV at +4, +0.34 eV at +3, +0.15 eV at +2, 0.00 eV at +1, 0.00 eV at 0, −0.02 eV at −1, −0.02 eV at −2 and −0.06 eV at −3. The results include those changes, while the structures and the relaxation that follows a capture are the first cell's. Any other charge takes the change of the nearest one that was repeated. Counting from the valence-band top, the first cell alone gave (+5/+4) at 0.20 eV; (+4/+3) at 2.28 eV; (+3/+2) at 2.75 eV; (+2/+1) at 3.69 eV; (+1/0) at 4.29 eV; (0/−1) at 4.45 eV; (−1/−2) at 5.33 eV; (−2/−3) at 5.56 eV. Not all of that is settled. A still larger cell might move (+4/+3), (+3/+2), (+2/+1) and the formation energy by up to as much again, either way.", "It isn't clear whether one of its orbitals shifts with a band edge from r²SCAN to HSE06, which leaves its level (+5/+4) unsettled.", "At a charge of +3, with two unpaired electrons and 92% of the atoms' spin on one Mn, it has 6 O at 1.89 to 1.99 Å, and one O atom has moved 0.8 Å towards it. At a charge of +2, with one unpaired electron and 88% of the atoms' spin on one Mn, it has 6 O at 1.90 to 2.06 Å. At a charge of +4, with three unpaired electrons and 92% of the atoms' spin on one Mn, it has 6 O at 1.86 to 1.90 Å, and one O atom has moved 0.9 Å towards it. At a charge of +1, with two unpaired electrons and 87% of the atoms' spin on one Mn, it has 5 O at 1.91 to 2.16 Å. At a charge of +5, with two unpaired electrons and 71% of the atoms' spin on one Mn, it has 6 O at 1.86 to 1.90 Å, and one O atom has moved 0.9 Å towards it.", "At a charge of +3 the defect can capture an electron from the conduction-band bottom, which frees 3.52 eV. The atoms then move, by 3.7 amu^½ Å in mass-weighted distance, and give 1.01 eV to phonons, so the emission peaks at 2.51 eV. Of that relaxation, 0.27 eV is the correction for the cell's size, mostly for the ions' polarisation beyond it. The motion and its forces are only those within the cell. By the forces that set off that motion, the phonons' mean energy is 61 meV, and so the Huang–Rhys factor is 17. That makes the band 0.58 eV wide at half its height in the cold, and 0.64 eV at 300 K. The two states' parabolas cross 1.6 eV up, which is the classical barrier to capture without light. Any error in HSE06's gap passes into these energies. Stiff modes rule the phonons' mean energy, so the Huang–Rhys factor is a lower bound. This isn't the light of a transition within Mn's own d or f shells, which wasn't calculated. The electron is taken from its band's edge, though by this method it first traps itself in this crystal, by 0.36 eV, which would lower the zero-phonon line by as much. In our tests of an earlier version of this method in GaN, emission peaks were 0.15 to 0.9 eV too low, or 4 to 26% of its gap.", "Where Mn has a partly filled d or f shell, its levels are less sure, since r²SCAN misplaces such a shell. The spin isn't settled, since in the first supercell, with four unpaired electrons the charge of +5 lies only about 0.04 eV higher than with two; and with no unpaired electrons the charge of +1 lies only about 0.04 eV higher than with two; and with three unpaired electrons the charge of 0 lies only about 0.10 eV higher than with one. At a charge of +5 the correction for the cell's size is 2.3 eV. It takes the charge as a point, and hasn't been tested here at so high a charge, so what rests on that state is less sure than usual.", "At a charge of +5, but for the move of the valence-band top to HSE06's, holes are bound hardly more deeply than in the perfect crystal, if at all, and may lie on the host. So that charge isn't counted. Whether a charge more positive than +4 is stable isn't known, since that turns on an energy that this method can't give.", "These numbers aren't settled, and are only for information. With the Fermi level at the valence-band top, the formation energy came out at −7.49 eV at a charge of +5. Counted from the valence-band top, the runs put the level (+5/+4) at 0.13 eV.", "With the Fermi level less than 1.84 eV above the valence-band top its energy is below zero, so it would form until it had pushed the Fermi level back.", "The size correction reaches 1.6 eV in the first supercell, so the energy at a charge of +4 is less sure. The charges 0 and −2 are stable by 0.10 eV at most, which is within this method's error, so they may not all be stable. Its structure at a charge of 0, −1, −2 and −3 isn't described here, and may differ by bonds that are broken or made. HSE06 often makes so wide a gap too narrow, by a few tenths of an eV or, in the widest, by over 2 eV, so levels may lie further from one edge or both than is given, and one just inside the true gap may be missed. The edges' error also passes into the formation energies of charged states, and of those with a shallow or localised carrier.", "The chemical potentials rest on energies at 0 K in r²SCAN, by our DFT code, of the elements, the host and any competing phases, each relaxed within its symmetry and searched for lower magnetic states in small cells. Those phases were picked from lists of known and predicted crystals by earlier calculations and learned potentials' estimates, so one may have been missed. Unmeasured cells that seem to be only the host with a little of the guest weren't counted."], "on HSE06": ["Our DFT code then relaxed the perfect cell and 21 of the defect's structures in HSE06, on the same lattice. The perfect cell's atoms moved by up to 0.01 Å, which gained 0.01 eV, and the defect's structures were given the same moves beforehand. The valence-band top and the gap of 6.09 eV are HSE06's by our DFT code for the crystal's own cell, whose atoms were relaxed likewise, but on a k-mesh and with its symmetry kept. That widened the gap by 0.01 eV.", "The study in r²SCAN has these doubts. At a charge of +5, but for the move of the valence-band top to HSE06's, holes are bound hardly more deeply than in the perfect crystal, if at all, and may lie on the host. So that charge isn't counted. Whether a charge more positive than +4 is stable isn't known, since that turns on an energy that this method can't give. The hybrid started only from its structures and what those became in the other hybrid, so a level beside a charge of +5 isn't settled here either.", "At a charge of +5 the last holes include some on the host's atoms, up to 3.2 Å from the guest. Their level of 0.04 eV is hardly deeper, if at all, than that of a hole in the perfect crystal, which we estimate at 0.32 eV. So that charge isn't counted. Whether a charge more positive than +4 is stable isn't known.", "At each structure's end our DFT code searched for a lower electronic state, with the net spin free. The atoms were held in that search, so it can miss a state that is lower only once they have moved. For the states that count it found none more than 0.03 eV lower.", "At a charge of +5 the defect was also relaxed from the structure and spin that it has in DD-RSH-CAM, which gave the state that counts, whose gain on relaxing is from there. At a charge of +2 the defect was also relaxed from the structure and spin that it has in DD-RSH-CAM, which gave the state that counts, whose gain on relaxing is from there. At a charge of −1 the defect was also relaxed from the structure and spin that it has in DD-RSH-CAM, which gave no clearly lower state that it holds tightly. At a charge of −3 the defect was also relaxed from the structure and spin that it has in DD-RSH-CAM, which gave no clearly lower state that it holds tightly. At a charge of 0 the defect was also relaxed from the structure and spin that it has in DD-RSH-CAM, which gave no clearly lower state that it holds tightly.", "With r²SCAN, VASP also relaxed the states that are stable or nearly so in a larger supercell, of 192 atoms whose images lie 14.3 Å apart, and corrected them likewise. That changed their energies by +0.73 eV at +5, +0.66 eV at +4, +0.34 eV at +3, +0.15 eV at +2, 0.00 eV at +1, 0.00 eV at 0, −0.02 eV at −1, −0.02 eV at −2 and −0.06 eV at −3. HSE06 wasn't run in that cell, and its energies at those charges are given the same changes. A still larger cell might move a level by up to as much again, either way. Any other charge takes the change of the nearest one that was repeated.", "As the Fermi level rises through the gap, the defect's charge seems to go from +5 to +4, then +3, then +2, then +1, then 0, then −1, then −2, then −3. (+5/+4) isn't settled, and came out 0.04 eV above the valence-band top and 6.05 eV below the conduction-band bottom. (+4/+3) lies 1.66 eV above the valence-band top and 4.43 eV below the conduction-band bottom. (+3/+2) lies 2.44 eV above the valence-band top and 3.66 eV below the conduction-band bottom. (+2/+1) lies 3.77 eV above the valence-band top and 2.32 eV below the conduction-band bottom. (+1/0) lies 4.62 eV above the valence-band top and 1.47 eV below the conduction-band bottom. (0/−1) lies 4.74 eV above the valence-band top and 1.35 eV below the conduction-band bottom. (−1/−2) lies 5.55 eV above the valence-band top and 0.54 eV below the conduction-band bottom. (−2/−3) lies 5.79 eV above the valence-band top and 0.31 eV below the conduction-band bottom.", "Counting from the valence-band top, the study from r²SCAN's energies, in HSE06's gap of 6.08 eV on r²SCAN's structure, has (+5/+4) at 0.13 eV; (+4/+3) at 1.95 eV; (+3/+2) at 2.56 eV; (+2/+1) at 3.54 eV; (+1/0) at 4.29 eV; (0/−1) at 4.43 eV; (−1/−2) at 5.33 eV; (−2/−3) at 5.52 eV. Not all of that study's levels are settled.", "At a charge of +3, with four unpaired electrons and 85% of the atoms' spin on one Mn, it has 6 O at 1.83 to 2.18 Å. At a charge of +4, with three unpaired electrons and 89% of the atoms' spin on one Mn, it has 6 O at 1.84 to 1.88 Å, and one O atom has moved 0.9 Å towards it. At a charge of +2, with five unpaired electrons and 84% of the atoms' spin on one Mn, it has 6 O at 1.94 to 2.18 Å. At a charge of +5, with two unpaired electrons and 69% of the atoms' spin on one Mn, it has 6 O at 1.84 to 1.89 Å, and one O atom has moved 0.9 Å towards it. At a charge of +1, with four unpaired electrons and 86% of the atoms' spin on one Mn, it has 5 O at 1.91 to 2.13 Å.", "The defect's own relaxation in HSE06 gained 0.04 eV at +5, 0.04 eV at +4, 0.02 eV at +3, 0.03 eV at +2, 0.02 eV at +1, 0.02 eV at 0, 0.03 eV at −1, 0.03 eV at −2 and 0.04 eV at −3.", "At a charge of +3 the defect can capture an electron from the conduction-band bottom, which frees 3.66 eV. The atoms then move, by 2.7 amu^½ Å in mass-weighted distance, and give 1.55 eV to phonons, so the emission peaks at 2.11 eV. Of that relaxation, 0.29 eV is the correction for the cell's size, mostly for the ions' polarisation beyond it. The motion and its forces are only those within the cell. By the forces that set off that motion, the phonons' mean energy is 78 meV, and so the Huang–Rhys factor is 20. That makes the band 0.82 eV wide at half its height in the cold, and 0.86 eV at 300 K. The two states' parabolas cross 0.72 eV up, which is the classical barrier to capture without light. Any error in HSE06's gap passes into these energies. Stiff modes rule the phonons' mean energy, so the Huang–Rhys factor is a lower bound. This isn't the light of a transition within Mn's own d or f shells, which wasn't calculated. This hybrid's light, as it's calculated here, wasn't checked against measurement.", "Where Mn has a partly filled d or f shell, its levels are less sure, since its starting structures and spins come from semilocal functionals, and a hybrid too can misplace such a shell. That near the valence-band top, and at so high a charge, (+5/+4) may not lie in the gap at all, given the error of the correction for the cell's size. At a charge of +5 the correction for the cell's size is 1.7 eV. It takes the charge as a point, and hasn't been tested here at so high a charge, so what rests on that state is less sure than usual.", "The charge 0 is stable by only 0.06 eV, which is within this method's error, so it may not be stable at all. HSE06 often makes so wide a gap too narrow, by a few tenths of an eV or, in the widest, by over 2 eV, so levels may lie further from one edge or both than is given, and one just inside the true gap may be missed.", "The search can miss holes that are trapped on separate anions, and the hybrid was given a further start for them only where its notes say so, on one choice of atoms. So a state with several holes may lie lower than any here, by some tenths of an eV or more, which would move or add levels on the valence band's side."], "on DD-RSH-CAM": ["Our DFT code then relaxed the perfect cell and 21 of the defect's structures in DD-RSH-CAM, on the same lattice. The perfect cell's atoms moved by up to 0.01 Å, which gained 0.03 eV, and the defect's structures were given the same moves beforehand. The valence-band top and the gap of 7.12 eV are DD-RSH-CAM's by our DFT code for the crystal's own cell, whose atoms were relaxed likewise, but on a k-mesh and with its symmetry kept. That widened the gap by 0.03 eV. DD-RSH-CAM's share of exact exchange falls from 100% at short range to 21% at long range, which is the inverse of the crystal's electronic permittivity, and is half way between at 0.3 Å. Where a band edge is made of d levels whose shell isn't full, DD-RSH-CAM's gap can be far too wide: by 1 to 3 eV in the monoxides from MnO to NiO (Liu et al., 2020, J. Phys.: Condens. Matter 32, 015502). In our tests it is 0.7 eV too wide in TiO₂, whose shell is empty, and in LiCoO₂, whose cobalt has no moment, it is 6.5 eV where HSE06 gives 4.2.", "The study in r²SCAN has these doubts. At a charge of +5, but for the move of the valence-band top to HSE06's, holes are bound hardly more deeply than in the perfect crystal, if at all, and may lie on the host. So that charge isn't counted. Whether a charge more positive than +4 is stable isn't known, since that turns on an energy that this method can't give. The hybrid started only from its structures and what those became in the other hybrid, so a level beside a charge of +5 isn't settled here either.", "At a charge of +5 the last holes include some on the host's atoms, up to 3.2 Å from the guest. Their level of 0.88 eV is hardly deeper, if at all, than that of a hole in the perfect crystal, which we estimate at 1.14 eV. So that charge isn't counted. Whether a charge more positive than +4 is stable isn't known.", "At each structure's end our DFT code searched for a lower electronic state, with the net spin free. The atoms were held in that search, so it can miss a state that is lower only once they have moved. At a charge of +3 the state that counts is that search's, with four unpaired electrons, and lies 0.72 eV below the state with two unpaired electrons from which the search began, which is part of its gain on relaxing. At a charge of +2 the state that counts is that search's, with five unpaired electrons, and lies 1.39 eV below the state with one unpaired electron from which the search began, which is part of its gain on relaxing. At a charge of +1 the state that counts is that search's, with four unpaired electrons, and lies 0.72 eV below the state with two unpaired electrons from which the search began, which is part of its gain on relaxing. At a charge of 0 the state that counts is that search's, with three unpaired electrons, and lies 0.74 eV below the state with one unpaired electron from which the search began, which is part of its gain on relaxing. At a charge of −3 the state that counts is that search's, with two unpaired electrons, and lies 1.08 eV below the state with no net spin from which the search began, which is part of its gain on relaxing.", "At a charge of +5 the defect was also relaxed from the structure and spin that it has in HSE06, which gave no clearly lower state that it holds tightly. At a charge of +2 the defect was also relaxed from the structure and spin that it has in HSE06, which gave no clearly lower state that it holds tightly. At a charge of 0 the defect was also relaxed from the structure and spin that it has in HSE06, which gave no clearly lower state that it holds tightly. At a charge of −3 the defect was also relaxed from the structure and spin that it has in HSE06, which gave no clearly lower state that it holds tightly. At a charge of −1 the defect was also relaxed from the structure and spin that it has in HSE06, which gave no clearly lower state that it holds tightly.", "With r²SCAN, VASP also relaxed the states that are stable or nearly so in a larger supercell, of 192 atoms whose images lie 14.3 Å apart, and corrected them likewise. That changed their energies by +0.73 eV at +5, +0.66 eV at +4, +0.34 eV at +3, +0.15 eV at +2, 0.00 eV at +1, 0.00 eV at 0, −0.02 eV at −1, −0.02 eV at −2 and −0.06 eV at −3. DD-RSH-CAM wasn't run in that cell, and its energies at those charges are given the same changes. A still larger cell might move a level by up to as much again, either way. Any other charge takes the change of the nearest one that was repeated.", "As the Fermi level rises through the gap, the defect's charge seems to go from +5 to +4, then +3, then +2, then +1, then 0, then −1, then −3. (+5/+4) isn't settled, and came out 0.88 eV above the valence-band top and 6.24 eV below the conduction-band bottom. (+4/+3) lies 1.79 eV above the valence-band top and 5.34 eV below the conduction-band bottom. (+3/+2) lies 2.74 eV above the valence-band top and 4.38 eV below the conduction-band bottom. (+2/+1) lies 5.23 eV above the valence-band top and 1.89 eV below the conduction-band bottom. (+1/0) lies 5.59 eV above the valence-band top and 1.54 eV below the conduction-band bottom. (0/−1) lies 5.98 eV above the valence-band top and 1.14 eV below the conduction-band bottom. (−1/−3) lies 6.35 eV above the valence-band top and 0.77 eV below the conduction-band bottom. It takes more than one electron at once, but there the charge −2 lies 0.09 eV higher, so near that a negative U isn't shown.", "Counting from the valence-band top, the study from r²SCAN's energies, in HSE06's gap of 6.1 eV, has (+5/+4) at 0.13 eV; (+4/+3) at 1.95 eV; (+3/+2) at 2.56 eV; (+2/+1) at 3.54 eV; (+1/0) at 4.29 eV; (0/−1) at 4.43 eV; (−1/−2) at 5.33 eV; (−2/−3) at 5.52 eV. That puts (+5/+4) 5.95 eV, (+4/+3) 4.13 eV, (+3/+2) 3.52 eV, (+2/+1) 2.54 eV, (+1/0) 1.79 eV, (0/−1) 1.65 eV, (−1/−2) 0.76 eV and (−2/−3) 0.56 eV below HSE06's conduction-band bottom. Not all of that study's levels are settled.", "At a charge of +3, with four unpaired electrons and 89% of the atoms' spin on one Mn, it has 6 O at 1.83 to 2.14 Å. At a charge of +4, with three unpaired electrons and 95% of the atoms' spin on one Mn, it has 6 O at 1.83 to 1.87 Å, and one O atom has moved 0.9 Å towards it. At a charge of +2, with five unpaired electrons and 87% of the atoms' spin on one Mn, it has 6 O at 1.95 to 2.14 Å. At a charge of +5, with two unpaired electrons and 72% of the atoms' spin on one Mn, it has 6 O at 1.83 to 1.88 Å, and one O atom has moved 0.9 Å towards it. At a charge of +1, with four unpaired electrons and 85% of the atoms' spin on one Mn, it has 5 O at 1.95 to 2.14 Å.", "The defect's own relaxation in DD-RSH-CAM gained 0.23 eV at +5, 0.07 eV at +4, 0.78 eV at +3, 1.44 eV at +2, 0.79 eV at +1, 0.77 eV at 0, 0.18 eV at −1, 0.29 eV at −2 and 1.18 eV at −3.", "At a charge of +3 the defect can capture an electron from the conduction-band bottom, which frees 4.38 eV. The atoms then move, by 3.5 amu^½ Å in mass-weighted distance, and give 1.68 eV to phonons, so the emission peaks at 2.70 eV. Of that relaxation, 0.28 eV is the correction for the cell's size, mostly for the ions' polarisation beyond it. The motion and its forces are only those within the cell. By the forces that set off that motion, the phonons' mean energy is 80 meV, and so the Huang–Rhys factor is 21. That makes the band 0.86 eV wide at half its height in the cold, and 0.90 eV at 300 K. The two states' parabolas cross 1.1 eV up, which is the classical barrier to capture without light. Any error in DD-RSH-CAM's gap passes into these energies. Stiff modes rule the phonons' mean energy, so the Huang–Rhys factor is a lower bound. This isn't the light of a transition within Mn's own d or f shells, which wasn't calculated. This hybrid's light, as it's calculated here, wasn't checked against measurement.", "Where Mn has a partly filled d or f shell, its levels are less sure, since its starting structures and spins come from semilocal functionals, and a hybrid too can misplace such a shell. At a charge of +5 the correction for the cell's size is 1.8 eV. It takes the charge as a point, and hasn't been tested here at so high a charge, so what rests on that state is less sure than usual.", "The search can miss holes that are trapped on separate anions, and the hybrid was given a further start for them only where its notes say so, on one choice of atoms. So a state with several holes may lie lower than any here, by some tenths of an eV or more, which would move or add levels on the valence band's side."]}, "run_times": ["HSE06 single point, with a search for lower states, in our DFT code (96 atoms): 19 s on one H200.", "HSE06 relaxation, with a search for lower states, in our DFT code (96 atoms): 15 s on one H200.", "HSE06 band edges of the host in our DFT code (12 atoms): 23 s on 16 vCPUs (AMD EPYC).", "HSE06 relaxation of the host's own cell in our DFT code (12 atoms): 108 s on 8 vCPUs (Intel Xeon).", "HSE06 band edges of the host in our DFT code (12 atoms): 85 s on 8 vCPUs (Intel Xeon).", "HSE06 relaxation, with a search for lower states, in our DFT code, 21 runs (97 atoms): 1,370 to 11,125 s each on 8 vCPUs (AMD EPYC, Intel Xeon).", "DD-RSH-CAM single point, with a search for lower states, in our DFT code (96 atoms): 38 s on one H200.", "DD-RSH-CAM relaxation, with a search for lower states, in our DFT code (96 atoms): 28 s on one H200.", "DD-RSH-CAM band edges of the host in our DFT code (12 atoms): 36 s on 16 vCPUs (AMD EPYC).", "DD-RSH-CAM relaxation of the host's own cell in our DFT code (12 atoms): 129 s on 8 vCPUs (AMD EPYC).", "DD-RSH-CAM band edges of the host in our DFT code (12 atoms): 186 s on 8 vCPUs (Intel Xeon).", "DD-RSH-CAM relaxation, with a search for lower states, in our DFT code, 21 runs (97 atoms): 3,068 to 26,589 s each on 8 vCPUs (AMD EPYC, Intel Xeon).", "HSE06 single point, with a search for lower states, in our DFT code (97 atoms): 957 s on 8 vCPUs (AMD EPYC).", "DD-RSH-CAM single point, with a search for lower states, in our DFT code (97 atoms): 2,456 s on 8 vCPUs (Intel Xeon).", "HSE06 single point of a reference in our DFT code (29 atoms): 1,838 s on 8 vCPUs (AMD EPYC).", "r²SCAN single point, with a search for lower states, in our DFT code, 10 runs (96 to 97 atoms): 86 to 791 s each on 8 vCPUs (AMD EPYC, Intel Xeon).", "r²SCAN single point of a reference in our DFT code (29 atoms): 104 s on 8 vCPUs (AMD EPYC).", "G₀W₀ of the host in our DFT code (12 atoms): 14 s on 16 vCPUs (AMD EPYC).", "G₀W₀ of a doped supercell in our DFT code, 2 runs (97 atoms): 110 to 232 s each on 16 vCPUs (AMD EPYC, Intel Xeon)."]}